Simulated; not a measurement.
{"formula": "FeCo6", "space_group": "C2/m", "property": "Bader charges", "method": {"name": "r²SCAN, with Bader's analysis of the density", "program": "our DFT code", "known_error": "In our tests on over 100 crystals, our DFT code's and VASP's mean charges of an element differed by 0.01 e in the median, and by about 0.3 e at most, in perchlorates, where our DFT code's match a calculation with all the electrons."}, "notes": ["A Bader charge is not an oxidation state: in a salt it's usually smaller, and in an alloy it also counts how the atoms share the space.", "Our own script averages the atoms' charges, and gives any maximum of the density on a bond between two like atoms of a non-metal or metalloid to those atoms.", "Electrons between the atoms, as in an electride, count as an atom's unless the density has a maximum there.", "The remaining notes are on the crystal's structure and ground state.", "r²SCAN puts the magnetic metals Cr, Fe and Co too low in energy beside many of their compounds, so one that has been made can seem unstable, most of all where that element is among its competing phases.", "r²SCAN can give a metal moments that are too large, or that the real one lacks, and can choose the wrong order."], "structure": {"cell": {"a": 8.429, "b": 3.969, "c": 4.662, "beta": 95.77}, "sites": [["Fe", "2a", 0, 0, 0], ["Co", "4i", 0.1432, 0, 0.5753], ["Co", "4i", 0.2847, 0, 0.1434], ["Co", "4i", 0.4278, 0, 0.7135]], "relaxed_in": "r²SCAN", "starting_structure": "a calculated one from the Alexandria database"}, "values": {"mean_charges_e": {"Fe": 0.26, "Co": -0.04}, "mean_basin_volumes_Å3": {"Fe": 10.6, "Co": 11.2}}, "ground_state": {"method": "r²SCAN", "program": "our DFT code", "energy_above_hull_meV_per_atom": 6, "magnetic_order": "ferromagnetic"}, "run_times": {"this_property": ["Our DFT code, r²SCAN single point with Bader charges (7 atoms, 1,200 k-points, spin-polarised): 71 s on 16 vCPUs (AMD EPYC)."]}}